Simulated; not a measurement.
{"formula": "Ag2Sc2GeO6", "space_group": "C2/m", "property": "refractive index and optical absorption", "method": {"name": "r²SCAN by independent particles, moved to HSE06's gap, without excitons, local fields, phonons or spin–orbit coupling", "program": "dft", "known_error": "In our tests on 54 crystals with direct gaps over 1.2 eV, it missed the refractive index measured below the gap by 3% on average, while Abbe numbers were about a quarter too high, and absorption near the edge was often only half the measured."}, "notes": ["The onsets share the error of HSE06's gap. In our tests on 80 compounds of Cu or Ag, HSE06 missed the measured gap by 0.35 eV on average, and was usually too narrow.", "The remaining notes are on the crystal's structure and ground state.", "r²SCAN puts Cu's and Ag's filled d levels too high, so such a compound's gap is typically 0.8 to 1.5 eV too narrow, and can close."], "structure": {"cell": {"a": 5.334, "b": 9.336, "c": 6.272, "beta": 99.34}, "sites": [["Ag", "4g", 0, 0.1589, 0], ["Sc", "4h", 0, 0.3379, 0.5], ["Ge", "2c", 0, 0, 0.5], ["O", "4i", 0.3304, 0, 0.6522], ["O", "8j", 0.1175, 0.1554, 0.3346]], "relaxed_in": "r²SCAN", "starting_structure": "a calculated one from the Alexandria database"}, "values": {"refractive_index_at_long_wavelengths": 2.0, "electronic_permittivity": 4.0, "refractive_index_at_589_nm": 2.05, "refractive_index_at_589_nm_by_polarisation": {"perpendicular to the ab plane": 2.0, "along a": 2.06, "along b": 2.09}, "birefringence_at_long_wavelengths": 0.077, "birefringence_at_589_nm": 0.085, "abbe_number": 27, "onset_of_direct_absorption_at_1_per_μm_eV": 4.57, "onset_above_band_gap_eV": 1.24, "onset_of_direct_absorption_at_10_per_μm_eV": 5.11, "direct_absorption_at_589_nm_per_μm": 0, "efficiency_of_an_ideal_solar_cell_0.5_μm_thick_by_direct_absorption_percent": 0.1}, "ground_state": {"method": "r²SCAN", "program": "dft", "energy_above_hull_meV_per_atom": 88, "magnetic_order": "none"}, "notes_on_the_results": {"notes": ["Every transition is moved up by 1.03 eV, which makes the least direct gap 3.66 eV, as in HSE06. The band gap in HSE06 is 3.33 eV, and without phonons nothing is absorbed between the two.", "The transition across r²SCAN's least direct gap, at Γ, is weak: its Kane energy 2|p|²/m is 0.05 eV, as a mean over polarisations. The first transition at that point whose mean Kane energy is 1 eV or more lies 1.54 eV higher.", "Direct absorption that is under 1 per μm, but can still matter in a thick piece, begins at the least direct gap of 3.66 eV.", "Some polarisation reaches 1 per μm at 4.05 eV, and at 4.71 eV all of them do, a spread of 0.66 eV. The first polarisation lies along b and the last at 12° from a, 90° apart.", "Up to 11 eV, the mean ε₂, smoothed by 0.1 eV, has peaks of 5.1 at 6.2 eV, 5.1 at 6.8 eV and 4.2 at 9.6 eV."]}, "run_times": {"this_property": ["HSE06 single point with band energies (11 atoms, 75 k-points, bands at 2 k-points): 17 s on 16 vCPUs (AMD EPYC).", "r²SCAN single point with independent-particle optics (11 atoms, 108 k-points, 99 bands, k·p interpolation between the k-points): 50 s on 4 vCPUs (AMD EPYC).", "r²SCAN single point with independent-particle optics (11 atoms, 108 k-points, 1 k-point for the optics, 28 empty bands): 15 s on 4 vCPUs (AMD EPYC).", "Together these used 8.9 vCPU-minutes."]}}